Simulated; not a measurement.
{"formula": "RbEr(SeO3)Cl2", "space_group": "P2_1/c", "property": "elastic stiffness", "method": {"name": "r²SCAN, from the stresses under strains of about 1% with the atoms relaxed, at 0 K", "program": "our DFT code", "known_error": "In our tests of r²SCAN on semiconductors and insulators without moments, the bulk modulus was typically 6% from the measured one (167 crystals), and the shear modulus 4%, mostly too high (57)."}, "notes": ["The constants are the independent ones, in Voigt's notation, with x along a and y in the plane of a and b.", "The first three moduli are a polycrystal's, as Hill's means of Reuss's and Voigt's bounds, and they give the sound speeds and the Debye temperature. The hydrostatic bulk modulus is a single crystal's, in the limit of zero pressure. The minimum conductivity is Cahill's estimate of what vibrations alone would carry in the same solid fully disordered, at high temperature, and isn't the crystal's.", "An elastically stable crystal can still have unstable vibrations.", "With 4f held in the core, any softening from those electrons' order or their response to a strain is left out. In our tests on 19 such crystals of trivalent lanthanides, eight of them elements, the bulk modulus was typically 4% from the measured one.", "The remaining notes are on the crystal's structure and ground state.", "Er is calculated as trivalent, with its 4f electrons held in the core, so their moment and levels are left out. Its PAW file is pslibrary's, regenerated with an added f projector that was set by agreement with VASP.", "The gap in r²SCAN is usually too narrow, but the 4f levels that are left out, above all Pr's and Tb's, can really lie inside a wide gap, and make the real one narrower still."], "caution": "Some of these results are doubtful; see the notes after them.", "values": {"bulk_modulus_GPa": 30.0, "shear_modulus_GPa": 14.5, "young_modulus_GPa": 37.4, "poisson_ratio": 0.29, "elastically_stable": true, "elastic_constants_GPa": {"C11": 103, "C12": 26.0, "C13": 10.1, "C22": 100, "C23": 7.4, "C33": 31.0, "C44": 5.2, "C55": 8.7, "C66": 15.8, "C15": -2.1, "C25": 0.9, "C35": 2.4, "C46": -2.8}, "density_g_per_cm3": 3.95, "hydrostatic_bulk_modulus_GPa": 24.3, "bulk_modulus_bounds_GPa": [24.3, 35.7], "shear_modulus_bounds_GPa": [10.3, 18.7], "universal_anisotropy_index": 4.6, "bulk_over_shear_modulus": 2.07, "young_moduli_along_x_y_z_GPa": [93.1, 92.8, 29.0], "linear_compressibilities_along_x_y_z_per_TPa": [4.98, 6.56, 29.7], "longitudinal_sound_speed_km_per_s": 3.53, "transverse_sound_speed_km_per_s": 1.91, "mean_sound_speed_km_per_s": 2.14, "debye_temperature_K": 221, "minimum_lattice_thermal_conductivity_W_per_m_K": 0.5}, "structure": {"cell": {"a": 6.533, "b": 6.915, "c": 17.371, "beta": 104.96}, "sites": [["Rb", "4e", 0.2368, 0.1975, 0.0595], ["Er", "4e", 0.1371, 0.6494, 0.2591], ["Se", "4e", 0.3691, 0.154, 0.2945], ["Cl", "4e", 0.1036, 0.6569, 0.1059], ["Cl", "4e", 0.2417, 0.6321, 0.4151], ["O", "4e", 0.1803, 0.1742, 0.7562], ["O", "4e", 0.1859, 0.527, 0.7648], ["O", "4e", 0.4922, 0.6462, 0.274]], "relaxed_in": "r²SCAN", "starting_structure": "a calculated one from the Materials Project"}, "ground_state": {"method": "r²SCAN", "program": "our DFT code", "energy_above_hull_meV_per_atom": 0, "magnetic_order_without_4f_moments": "none"}, "notes_on_the_results": {"notes": ["The crystal is so anisotropic that its polycrystal's moduli are only a rough guide."]}, "run_times": {"this_property": ["Our DFT code, r²SCAN relaxation in a fixed cell for the elastic constants, 6 runs (32 atoms, 30 k-points): from 1.9 min (5 steps) to 4.1 min (6 steps) on 4 vCPUs (Intel Xeon), summing to 18 min.", "Our DFT code, r²SCAN relaxation in a fixed cell for the elastic constants, 3 runs (32 atoms, 30 k-points): from 4 s (4 steps) to 5 s (6 steps) on one H100 GPU, summing to 14 s.", "Together these used 72 vCPU-minutes and 14 s of an H100."]}}